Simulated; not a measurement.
{"material": "amorphous SiO₂/largely crystalline HfO₂ with an oxide layer of 50% Ta and 50% Zr, at 10.9×10¹⁴ cations/cm²", "family": "thinner and thicker dipole layers between amorphous silica and largely crystalline hafnia", "design": {"dopant": "Ta", "codopant": "Zr", "share": 50, "cations": 12}, "added_cations_1e14_per_cm2": {"Ta": 5.44, "Zr": 5.44}, "method": "Learned potentials made this structure. NEP89 quenched the two films, and PET-MAD relaxed them, and then, with every mass set to 25 u, melted the middle of the stack at 5000 K, held it at 3200 K for 4.5 ps, cooled it to 1400 K in 9 ps and then to 100 K, and relaxed it. r²SCAN at 500 eV (PAW, Γ point, dipole correction) then relaxed it for up to 12 steps, towards 0.12 eV/Å. Atoms tagged 0 stayed where the potentials put them, and those tagged 2 moved as one body. The undoped stacks' and crystalline oxides' values were calculated beforehand in the DFT code, with the same PAW files. A threshold shift is the vacuum step of a blank, which is the same stack with a layer of HfO₂, less this stack's. The blank's layer has as many cations as this one. What HSE06 adds to the blank is taken from a blank with eight. No cell was tested for whether bonds still join the silica to the hafnia.", "check_against_measurements": "At this dose the method failed its check. With La, Al and Y, mean shifts from the blank were 0.37 V off, where predicting no shift gives 0.29, though the three came out in the measured order. From the stack with no layer, which wasn't the check's zero, they were 0.20 V off. The measured values were interpolated or scaled from other doses, and the other elements and quantities are unchecked at this one. Measured with Ta alone, in other stacks: about +0.1 V from a cap of unknown dose (Sato et al., VLSI Symposium 2008). No measured shift was compared for Zr.", "limits": "There is no silicon channel, gate metal or fixed charge, and the layer was put at the interface by hand. The potentials have no explicit long-range electrostatics. PET-MAD's energies favour large dipoles more than r²SCAN's do, so it probably exaggerates differences between layers. The slab's free faces can set its gap. The melt's height is fixed by an assumed volume for each oxide, which the added thickness mostly repeats.", "note": "This is one small glass. Its step scatters from glass to glass by 0.6 to 1.2 V, depending on the layer, so only the mean of many is a prediction. A state's shares are as the DFT code divides it among the atoms, and another division would give other shares.", "zero_of_the_shifts": "The blank only adds HfO₂ to HfO₂, which should shift nothing, yet its vacuum step lies 0.41 ± 0.05 V from that of the stack with no layer, for an unknown cause. So the zero of these shifts is unsure by about that much, and those from the blank were mostly more negative than the measured ones. This layer's mean shift is negative from the blank and positive from the stack with no layer, so the calculation doesn't show which way it moves a threshold.", "threshold_shift_of_all_cells_V": {"mean": -0.177, "standard_error": 0.065, "cells": 128, "mean_from_the_stack_with_no_layer": 0.232}, "r2SCAN": {"vacuum_step_hafnia_less_silica_eV": -1.143, "slab_gap_eV": 3.742, "highest_filled_state_shares": {"O": 0.95, "Si": 0.0, "Hf": 0.05, "Ta": 0.0, "Zr": 0.0}, "lowest_empty_state_shares": {"O": 0.33, "Si": 0.01, "Hf": 0.01, "Ta": 0.36, "Zr": 0.28}, "threshold_shift_V": 0.095, "largest_force_left_eV_per_angstrom": 0.096, "dopants": {"Ta": {"effective_coordination_number": 4.8, "oxygen_bond_angstrom": 1.917, "share_of_its_oxygens_on_Si": 0.27, "share_of_its_oxygens_on_Hf": 0.27}, "Zr": {"effective_coordination_number": 5.29, "oxygen_bond_angstrom": 2.074, "share_of_its_oxygens_on_Si": 0.2, "share_of_its_oxygens_on_Hf": 0.28}}, "Si_O_Si_bridges": 43, "oxygens_on_one_Si": 10, "O_O_bonds": 0}, "structure_from_the_learned_potentials": {"cell_angstrom": [10.5, 10.5, 31.0], "elements": "O O Si O O Si O O O O Si Si O Si O O Si Si Si O Si O O O Si Si O O O O Si Si O O O O Si O O O O O Si O Si Si O Si O O O O Si O O O O O O O O Si O Si Si Si O O Si O O O O O Hf O O O O O O Hf Hf Hf Hf O Hf Hf O O O O O O O Hf O Hf O O O O O O Hf O Hf Hf O O Hf O Hf O O O O O Hf Hf Hf O O Hf O O O Hf O O O Hf Hf O O Hf O O O O Hf Hf O O O O O O Ta O O O Zr O O O O O O O Zr O O Ta O O Ta Zr Ta O Zr Ta O O Ta O Zr O O O O Zr O", "tags": "100111001101111001110010100101000110100000010100001100010110011111110101211221212111122111112222212112211222112221221111111122221112212212112222111111111111111111111111111111111111111", "positions_angstrom": [[8.51, 7.486, 11.599], [4.109, 6.675, 7.411], [1.584, 4.051, 7.935], [9.299, 9.934, 12.068], [7.234, 5.328, 11.236], [1.353, 4.192, 10.939], [2.352, 7.379, 5.658], [8.678, 5.124, 7.552], [3.335, 2.102, 10.039], [8.788, 3.721, 9.651], [1.629, 8.667, 6.379], [7.82, 6.277, 12.408], [0.452, 7.94, 12.492], [1.422, 8.815, 9.54], [6.858, 0.276, 12.084], [1.655, 8.47, 8.005], [7.398, 9.168, 8.468], [3.825, 10.046, 12.404], [8.124, 0.092, 11.153], [2.717, 3.928, 11.757], [3.836, 0.393, 6.236], [2.869, 3.189, 7.467], [4.076, 8.441, 12.376], [0.127, 3.354, 7.77], [1.495, 6.935, 11.775], [7.943, 5.652, 6.188], [7.91, 9.407, 5.368], [10.38, 8.701, 10.045], [6.96, 10.434, 7.548], [2.167, 7.716, 10.505], [5.672, 6.67, 7.831], [6.789, 10.482, 5.927], [5.194, 10.15, 5.686], [1.99, 10.341, 9.581], [4.852, 10.455, 13.597], [5.534, 3.272, 6.593], [9.765, 8.49, 11.549], [0.074, 8.82, 5.891], [6.182, 8.06, 8.527], [6.534, 6.389, 6.5], [7.602, 4.289, 5.315], [2.514, 9.981, 5.984], [3.943, 3.288, 6.237], [4.179, 10.423, 10.822], [9.007, 8.393, 6.094], [6.456, 0.215, 13.654], [3.984, 0.674, 7.842], [2.973, 6.073, 6.405], [8.116, 2.613, 7.218], [3.692, 1.853, 5.483], [0.36, 2.936, 11.053], [1.835, 4.44, 9.448], [9.042, 3.619, 8.066], [3.614, 4.779, 5.583], [7.008, 1.477, 5.282], [4.843, 6.155, 11.214], [8.846, 6.849, 5.541], [0.667, 5.596, 11.373], [8.667, 3.192, 12.373], [8.65, 8.45, 7.692], [5.913, 5.393, 8.799], [3.435, 0.592, 9.477], [8.744, 1.382, 10.458], [9.239, 2.835, 10.93], [3.947, 2.987, 11.254], [5.85, 5.155, 10.408], [6.516, 6.795, 13.37], [5.253, 3.682, 10.602], [7.038, 2.917, 6.052], [7.71, 9.601, 9.956], [1.665, 5.462, 7.157], [6.697, 1.717, 14.197], [0.519, 5.974, 25.711], [4.051, 6.409, 17.506], [2.902, 7.749, 21.539], [8.159, 7.716, 23.702], [5.439, 0.72, 23.898], [0.674, 4.271, 14.11], [8.204, 2.464, 25.657], [6.552, 2.768, 18.312], [0.514, 2.474, 25.716], [5.606, 9.361, 20.012], [10.48, 5.929, 19.956], [0.056, 2.225, 20.066], [5.424, 6.024, 20.554], [0.512, 9.477, 25.718], [6.912, 4.215, 25.284], [8.119, 7.735, 21.529], [1.23, 1.649, 21.489], [1.616, 6.615, 20.673], [9.46, 5.982, 21.925], [6.91, 6.088, 21.968], [8.16, 4.213, 23.699], [8.204, 9.461, 25.663], [5.439, 4.22, 23.894], [1.662, 7.726, 25.289], [0.189, 0.722, 23.9], [2.877, 0.622, 21.573], [2.909, 7.731, 23.702], [4.152, 2.189, 21.796], [6.672, 9.778, 18.297], [8.159, 0.712, 23.704], [5.439, 7.723, 23.896], [9.008, 2.476, 21.693], [5.064, 2.533, 20.031], [0.187, 7.725, 23.902], [4.324, 2.471, 24.183], [6.91, 7.716, 25.287], [6.339, 7.717, 16.324], [0.572, 4.059, 19.928], [1.66, 0.725, 25.292], [8.209, 5.96, 25.657], [9.575, 2.47, 24.186], [6.285, 3.804, 21.04], [5.763, 2.468, 25.711], [2.955, 9.476, 25.662], [4.272, 7.792, 20.034], [8.419, 5.06, 19.662], [8.033, 4.403, 21.614], [2.914, 0.683, 17.884], [7.74, 1.11, 18.441], [9.235, 0.374, 19.892], [6.742, 7.55, 19.955], [8.09, 0.504, 21.66], [2.91, 4.223, 23.698], [2.96, 5.975, 25.652], [2.957, 2.478, 25.66], [9.577, 5.969, 24.185], [8.881, 7.488, 15.885], [9.289, 9.474, 22.139], [4.148, 6.159, 22.04], [9.573, 9.472, 24.189], [6.908, 0.715, 25.289], [10.359, 1.667, 14.355], [5.766, 5.969, 25.708], [4.327, 5.972, 24.18], [8.843, 4.528, 16.051], [0.189, 4.22, 23.9], [9.68, 7.978, 20.11], [10.375, 6.37, 17.97], [1.664, 4.223, 25.286], [4.322, 9.472, 24.187], [5.762, 9.468, 25.715], [2.91, 0.729, 23.705], [3.996, 0.361, 19.763], [4.003, 7.454, 14.837], [2.238, 0.976, 15.976], [7.205, 9.624, 14.544], [4.522, 6.739, 12.994], [9.487, 9.22, 17.73], [2.694, 4.402, 16.4], [9.178, 2.582, 18.445], [4.412, 4.274, 17.351], [6.816, 9.398, 21.641], [4.314, 4.954, 13.955], [8.788, 5.712, 13.572], [1.357, 8.678, 18.102], [8.037, 0.75, 16.577], [4.635, 4.544, 19.385], [0.428, 9.419, 15.332], [7.79, 9.296, 16.461], [6.916, 4.282, 14.296], [6.579, 1.043, 20.311], [0.231, 9.433, 19.412], [1.615, 9.406, 20.814], [4.051, 9.478, 22.074], [1.186, 0.388, 14.573], [8.023, 4.171, 17.904], [4.49, 7.876, 16.563], [3.952, 9.537, 17.263], [9.369, 3.569, 14.195], [5.441, 3.166, 14.166], [2.541, 6.429, 12.884], [6.437, 5.119, 16.935], [0.142, 7.765, 16.739], [2.344, 10.483, 13.018], [2.196, 5.29, 14.767], [4.834, 2.898, 15.844], [4.458, 2.386, 12.661], [1.128, 0.795, 18.861], [1.339, 6.87, 15.628], [7.465, 6.013, 15.339], [3.77, 2.42, 18.302]]}, "structure_after_r2SCAN": {"cell_angstrom": [10.5, 10.5, 31.0], "elements": "O O Si O O Si O O O O Si Si O Si O O Si Si Si O Si O O O Si Si O O O O Si Si O O O O Si O O O O O Si O Si Si O Si O O O O Si O O O O O O O O Si O Si Si Si O O Si O O O O O Hf O O O O O O Hf Hf Hf Hf O Hf Hf O O O O O O O Hf O Hf O O O O O O Hf O Hf Hf O O Hf O Hf O O O O O Hf Hf Hf O O Hf O O O Hf O O O Hf Hf O O Hf O O O O Hf Hf O O O O O O Ta O O O Zr O O O O O O O Zr O O Ta O O Ta Zr Ta O Zr Ta O O Ta O Zr O O O O Zr O", "tags": "100111001101111001110010100101000110100000010100001100010110011111110101211221212111122111112222212112211222112221221111111122221112212212112222111111111111111111111111111111111111111", "positions_angstrom": [[8.648, 7.454, 11.498], [4.109, 6.675, 7.411], [1.584, 4.051, 7.935], [9.313, 9.9, 12.092], [7.34, 5.309, 11.175], [1.447, 4.252, 10.937], [2.352, 7.379, 5.658], [8.678, 5.124, 7.552], [3.384, 2.133, 10.041], [8.81, 3.684, 9.652], [1.629, 8.667, 6.379], [7.957, 6.262, 12.321], [0.56, 7.995, 12.481], [1.49, 8.859, 9.534], [6.978, 0.454, 12.018], [1.655, 8.47, 8.005], [7.398, 9.168, 8.468], [3.999, 10.09, 12.342], [8.23, 0.111, 11.108], [2.826, 3.993, 11.729], [3.836, 0.393, 6.236], [2.869, 3.189, 7.467], [4.292, 8.493, 12.304], [0.127, 3.354, 7.77], [1.61, 6.998, 11.767], [7.943, 5.652, 6.188], [7.91, 9.407, 5.368], [10.456, 8.778, 10.044], [6.96, 10.434, 7.548], [2.263, 7.777, 10.49], [5.672, 6.67, 7.831], [6.789, 10.482, 5.927], [5.194, 10.15, 5.686], [2.064, 10.374, 9.589], [5.014, 10.498, 13.544], [5.534, 3.272, 6.593], [9.858, 8.505, 11.537], [0.074, 8.82, 5.891], [6.182, 8.06, 8.527], [6.534, 6.389, 6.5], [7.602, 4.289, 5.315], [2.514, 9.981, 5.984], [3.943, 3.288, 6.237], [4.318, 10.468, 10.757], [9.007, 8.393, 6.094], [6.613, 0.285, 13.594], [3.984, 0.674, 7.842], [2.973, 6.073, 6.405], [8.116, 2.613, 7.218], [3.692, 1.853, 5.483], [0.454, 2.999, 11.056], [1.878, 4.472, 9.43], [9.042, 3.619, 8.066], [3.614, 4.779, 5.583], [7.008, 1.477, 5.282], [4.949, 6.16, 11.174], [8.846, 6.849, 5.541], [0.781, 5.662, 11.37], [8.739, 3.13, 12.337], [8.65, 8.45, 7.692], [5.913, 5.393, 8.799], [3.498, 0.628, 9.465], [8.995, 1.319, 10.402], [9.348, 2.807, 10.903], [4.028, 3.007, 11.247], [5.934, 5.138, 10.392], [6.681, 6.816, 13.289], [5.361, 3.659, 10.607], [7.038, 2.917, 6.052], [7.733, 9.614, 9.949], [1.665, 5.462, 7.157], [6.83, 1.763, 14.199], [0.941, 6.027, 25.539], [4.296, 6.506, 17.456], [3.28, 7.802, 21.364], [8.581, 7.768, 23.53], [5.861, 0.772, 23.726], [0.855, 4.278, 13.987], [8.626, 2.516, 25.485], [6.863, 2.77, 18.173], [0.936, 2.527, 25.544], [5.963, 9.436, 19.934], [10.865, 5.958, 19.79], [0.419, 2.277, 19.895], [5.82, 6.098, 20.406], [0.934, 9.529, 25.546], [7.334, 4.267, 25.112], [8.513, 7.781, 21.372], [1.618, 1.718, 21.303], [2.007, 6.67, 20.48], [9.865, 6.012, 21.756], [7.302, 6.13, 21.812], [8.582, 4.265, 23.527], [8.626, 9.513, 25.491], [5.861, 4.272, 23.722], [2.083, 7.778, 25.117], [0.611, 0.775, 23.728], [3.254, 0.682, 21.416], [3.331, 7.784, 23.53], [4.533, 2.241, 21.659], [6.969, 9.834, 18.157], [8.581, 0.764, 23.532], [5.861, 7.776, 23.724], [9.411, 2.523, 21.519], [5.425, 2.594, 19.886], [0.609, 7.777, 23.73], [4.746, 2.523, 24.011], [7.332, 7.768, 25.115], [6.586, 7.761, 16.221], [0.954, 4.095, 19.707], [2.081, 0.777, 25.12], [8.631, 6.012, 25.485], [9.997, 2.522, 24.014], [6.683, 3.828, 20.88], [6.185, 2.521, 25.539], [3.377, 9.529, 25.49], [4.649, 7.855, 19.87], [8.778, 5.126, 19.52], [8.417, 4.443, 21.461], [3.24, 0.808, 17.732], [8.074, 1.14, 18.304], [9.588, 0.412, 19.728], [7.128, 7.638, 19.819], [8.483, 0.547, 21.507], [3.332, 4.275, 23.526], [3.382, 6.027, 25.48], [3.379, 2.53, 25.488], [9.999, 6.021, 24.013], [9.116, 7.524, 15.759], [9.706, 9.531, 21.962], [4.538, 6.227, 21.873], [9.995, 9.524, 24.017], [7.33, 0.767, 25.117], [10.544, 1.704, 14.265], [6.188, 6.021, 25.536], [4.749, 6.024, 24.008], [9.059, 4.554, 15.928], [0.611, 4.272, 23.728], [10.061, 8.0, 19.964], [10.664, 6.37, 17.806], [2.086, 4.275, 25.115], [4.744, 9.525, 24.015], [6.184, 9.52, 25.543], [3.332, 0.781, 23.533], [4.354, 0.454, 19.594], [4.226, 7.486, 14.785], [2.47, 1.071, 15.851], [7.381, 9.668, 14.434], [4.689, 6.795, 12.939], [9.771, 9.245, 17.618], [2.877, 4.524, 16.365], [9.482, 2.638, 18.316], [4.621, 4.393, 17.281], [7.223, 9.444, 21.527], [4.448, 4.991, 13.874], [8.946, 5.697, 13.465], [1.648, 8.669, 17.941], [8.36, 0.783, 16.436], [4.998, 4.614, 19.283], [0.655, 9.474, 15.254], [8.057, 9.345, 16.332], [7.033, 4.343, 14.248], [6.934, 1.074, 20.191], [0.583, 9.469, 19.262], [1.993, 9.464, 20.652], [4.478, 9.539, 21.877], [1.389, 0.446, 14.49], [8.302, 4.211, 17.799], [4.746, 7.954, 16.487], [4.229, 9.654, 17.09], [9.557, 3.571, 14.112], [5.582, 3.212, 14.116], [2.699, 6.519, 12.841], [6.69, 5.18, 16.868], [0.386, 7.787, 16.604], [2.514, 10.5, 12.933], [2.376, 5.289, 14.671], [4.973, 2.973, 15.79], [4.525, 2.403, 12.656], [1.46, 0.83, 18.688], [1.546, 6.923, 15.437], [7.675, 6.059, 15.254], [4.023, 2.558, 18.229]]}, "run_times": ["melt and quench of 2 cells with the learned potential PET-MAD, 64 runs (183 atoms): 2,191 to 5,471 s each on 4 vCPUs (AMD EPYC, Intel Xeon).", "r²SCAN relaxation, 128 runs (183 atoms): 156 to 1,100 s each on 16 vCPUs (AMD EPYC, Intel Xeon).", "HSE06 single point, 4 runs (183 atoms): 549 to 808 s each on 16 vCPUs (AMD EPYC)."]}